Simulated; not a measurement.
{"formula": "Pb6LaO7Br", "space_group": "Cmcm", "property": "band gap", "method": {"name": "HSE06, without phonons or spin–orbit coupling, but for the values that name the coupling", "program": "dft", "known_error": "In our tests on 150 semiconductors to which it gave 1 to 4 eV, HSE06 missed the measured gap by 0.3 eV on average, and was up to about 1 eV too narrow in ionic ones."}, "notes": ["HSE06's band edges were sought on its k-mesh, at points where the ground state's bands lie at or near their edges, and where its own levels pointed to a narrower gap. So a place that symmetry doesn't fix is usually taken from those bands, and is only rough.", "The change that spin–orbit coupling makes to the gap is from HSE06 made self-consistent with it.", "HSE06's band edges weren't searched for again with the coupling, so its gap with that may really be narrower.", "In our tests on five halides of Tl or Pb, HSE06's gap with the coupling was 0.4 to 1.0 eV narrower than the measured one.", "Coordinates of k are in the reciprocal axes of the conventional cell."], "caution": "The crystal's structure or ground state is in some doubt; see the notes after the results.", "values": {"band_gap_eV": 2.69, "gap_type": "indirect", "valence_top_at": "near k = (0.51, 0, 0)", "conduction_bottom_at": "Γ", "least_direct_gap_eV": 2.96, "least_direct_gap_at": "Γ", "band_gap_with_spin_orbit_eV": 2.57, "least_direct_gap_with_spin_orbit_eV": 2.83}, "structure": {"cell": {"a": 9.592, "b": 15.97, "c": 8.158}, "sites": [["Pb", "8f", 0, 0.2346, 0.011], ["Pb", "8g", 0.2086, 0.6044, 0.25], ["Pb", "8g", 0.2401, 0.8658, 0.25], ["La", "4a", 0, 0, 0], ["O", "4c", 0, 0.8089, 0.25], ["O", "8g", 0.1548, 0.9913, 0.25], ["O", "16h", 0.1523, 0.1331, 0.0297], ["Br", "4b", 0, 0.5, 0]], "relaxed_in": "r²SCAN+rVV10", "starting_structure": "a measured one from the Crystallography Open Database"}, "ground_state": {"method": "r²SCAN+rVV10", "program": "dft", "energy_above_hull_meV_per_atom": 0, "band_gap_eV": 2.18, "band_gap_with_spin_orbit_eV": 2.07, "magnetic_order": "none"}, "notes_on_the_results": {"notes": ["The remaining notes are on the crystal's structure and ground state.", "The ground state's band edges weren't searched for again with spin–orbit coupling, so its gap with that may be too wide."]}, "run_times": {"this_property": ["HSE06 single point with band energies (30 atoms, 3×3×3 k-mesh, bands at 7 k-points): 37 s on 32 vCPUs (AMD EPYC).", "HSE06 single point (30 atoms, 8 k-points): 22 s on 16 vCPUs (AMD EPYC).", "HSE06+SOC single point (30 atoms, 8 k-points): 86 s on 32 vCPUs (AMD EPYC).", "Together these used 71 vCPU-minutes."]}}